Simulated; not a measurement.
{"material": "amorphous Ta₅₉Al₂₈Bi₁₃ oxide", "family": "optical oxide films and glasses", "design": {"base": "Ta", "second": "Al", "second_percent": 28, "third": "Bi", "third_percent": 13, "fourth": null, "fourth_percent": 0}, "nominal_atomic_percent": {"Al": 9.06, "Bi": 4.21, "O": 67.64, "Ta": 19.09}, "method": "One cell of this glass, which learned potentials quenched from the melt and DFT then relaxed. One cell's values scatter about the glass's. Springs kept the hot anions from pairing. So fast a quench leaves more disorder than a real glass has, and the composition may really crystallise or unmix. VASP then calculated the cells in r²SCAN+rVV10 at one k-point, without spin. A cell counts as relaxed if no force is over 0.15 eV/Å. A learned potential proposes how the ions follow a strain or a field, and directions in which it slides are pinned. That can leave one cell's modulus a fifth too high. The moduli are Voigt's averages, an upper bound. Neighbours are counted within 1.32 times the cation's usual distance to its three nearest anions, and their means are over the cations. The mean bond length averages each kind of bond's median. The formation energy is from the elements' crystals and molecules, whose runs had their own cutoff and k-meshes, with no correction. The electrons' responses are plain r²SCAN's. The spectrum is of independent electrons on a finer mesh, with the empty bands raised by HSE06's shift. Tauc's line is fitted where α is 30,000 to 200,000 per cm, and no gap is given where it ends well below the cells' lowest transitions. The index is at 633 nm, from ε∞ in a finite field, with that spectrum's dispersion.", "check_against_measurements": {"summary": "Against measurements on dense films and bulk glasses of oxides and oxynitrides, this method's mean error, and its root-mean-square error in a change, were: density 1% low and 5% (45 cases); Young's modulus 18% low and 21% (29 cases); index 1% high and 3% (34 cases); dielectric constant κ 3% low and 37% (76 cases); Tauc gap 13% low and 23% (31 cases, and 1 with no value). Over amorphous materials of all sorts, they were 1% high and 2% for 50 bond lengths, and 1% high and 13% for 53 coordination numbers. No formation energy or thermal conductivity was compared.", "properties": {"density": {"bar": "met", "least_change_taken_as_resolved": "12%"}, "Young's modulus": {"bar": "missed, with an error in a change of 21% (23% among films), against a bar of 11% and 64% for predicting no change", "least_change_taken_as_resolved": "26%"}, "refractive index": {"bar": "missed, with an error in a change of 4.1% among films, against a bar of 3.5% and 19% for predicting no change", "least_change_taken_as_resolved": "7%"}, "dielectric constant κ": {"bar": "missed, with an error in a change of 37% (45% among films), against a bar of 15% and 90% for predicting no change", "least_change_taken_as_resolved": "57%"}, "Tauc gap": {"bar": "missed, with an error in a change of 23%, against a bar of 9% and 39% for predicting no change", "least_change_taken_as_resolved": "26%"}, "mean bond length": {"bar": "missed, with an error in a change of 2.7% among films, against a bar of 2% and 22% for predicting no change", "least_change_taken_as_resolved": "4%"}, "mean coordination number": {"bar": "missed, with an error in a change of 13% (15% among films), against a bar of 10% and 69% for predicting no change", "least_change_taken_as_resolved": "17%"}}}, "atoms_in_the_cell": {"Al": 9, "Bi": 4, "O": 67, "Ta": 19}, "density_g_per_cm3": 6.677, "youngs_modulus_gpa": 85.846, "mean_coordination": 5.25, "mean_bond_length_angstrom": 1.971, "formation_energy_ev_per_atom": -2.905, "static_dielectric_constant": 15.239, "refractive_index": 2.013, "tauc_gap_ev": 4.743, "bulk_modulus_gpa": 60.723, "shear_modulus_gpa": 33.948, "electronic_dielectric_constant": 3.896, "hse06_gap_between_levels_at_gamma_ev": 4.728, "failures": [], "structure_from_the_learned_potential": {"cubic_cell_side_angstrom": 11.254, "positions_angstrom": {"Al": [[0.872, 4.921, 3.808], [5.987, 6.592, 3.123], [10.35, 9.644, 4.985], [3.626, 8.387, 3.754], [4.301, 2.463, 9.77], [10.999, 7.529, 9.273], [5.997, 0.195, 3.575], [4.706, 2.28, 6.618], [1.344, 1.934, 2.901]], "Bi": [[2.333, 5.232, 0.513], [10.395, 4.078, 1.301], [10.459, 11.054, 1.786], [1.792, 3.53, 7.665]], "O": [[4.245, 7.46, 5.125], [7.781, 10.158, 8.735], [0.865, 1.966, 8.806], [10.399, 0.081, 5.473], [0.06, 4.499, 5.487], [5.143, 3.936, 10.134], [5.992, 10.14, 4.733], [4.132, 0.969, 5.646], [6.297, 1.824, 7.233], [7.782, 4.597, 10.702], [2.766, 5.291, 9.643], [10.166, 2.487, 6.781], [9.422, 6.055, 5.887], [1.542, 10.809, 6.654], [6.693, 8.055, 7.097], [7.111, 3.097, 1.563], [8.885, 4.515, 7.875], [5.104, 6.153, 11.137], [5.449, 10.718, 2.051], [8.434, 3.473, 4.585], [5.446, 1.177, 9.918], [2.654, 4.791, 3.989], [9.744, 6.498, 10.14], [6.822, 5.753, 1.858], [3.275, 9.976, 4.303], [8.683, 9.347, 5.37], [2.163, 7.864, 2.985], [4.106, 5.483, 7.341], [4.634, 3.987, 1.713], [1.318, 8.33, 9.41], [10.561, 11.083, 8.275], [5.12, 5.31, 3.984], [1.928, 6.254, 5.99], [11.215, 8.545, 6.025], [4.918, 7.94, 2.57], [0.691, 3.585, 11.251], [5.447, 10.388, 7.988], [4.636, 7.687, 9.015], [9.977, 8.922, 9.765], [7.176, 8.299, 1.134], [9.539, 2.109, 2.178], [9.899, 7.506, 1.317], [3.725, 2.597, 8.083], [0.98, 1.207, 1.365], [0.608, 9.479, 1.092], [3.648, 8.963, 0.369], [1.42, 7.26, 0.491], [7.114, 7.326, 4.193], [4.313, 3.637, 5.562], [8.254, 1.187, 9.417], [2.916, 2.277, 10.777], [10.782, 9.177, 3.346], [1.535, 2.025, 6.17], [3.025, 2.268, 3.134], [0.082, 6.6, 4.017], [10.553, 0.7, 10.862], [5.946, 9.661, 10.548], [1.86, 10.968, 10.423], [7.731, 0.524, 3.317], [8.878, 10.105, 0.293], [0.606, 5.579, 2.02], [1.188, 0.548, 3.913], [0.366, 3.375, 3.041], [5.754, 2.047, 3.666], [11.198, 6.469, 7.924], [6.432, 5.585, 8.535], [7.543, 7.554, 9.753]], "Ta": [[6.123, 4.594, 0.604], [4.59, 5.776, 9.237], [1.228, 1.499, 10.685], [6.136, 8.816, 8.782], [0.021, 0.896, 6.864], [9.5, 4.141, 6.047], [2.519, 0.141, 5.201], [4.372, 3.439, 3.538], [7.927, 2.348, 3.052], [1.898, 9.114, 10.975], [8.758, 8.169, 0.03], [7.007, 8.716, 5.368], [0.431, 7.671, 2.349], [3.687, 5.716, 5.52], [5.455, 9.183, 1.04], [9.391, 10.902, 9.703], [0.021, 6.72, 6.065], [6.595, 0.613, 8.617], [8.165, 5.617, 9.223]]}}, "structure_relaxed_by_dft": {"cubic_cell_side_angstrom": 11.16, "positions_angstrom": {"Al": [[0.785, 4.917, 3.767], [5.946, 6.555, 2.927], [10.187, 9.558, 4.981], [3.678, 8.446, 3.742], [4.271, 2.381, 9.593], [10.97, 7.394, 9.247], [5.678, 0.262, 3.944], [4.752, 2.235, 6.443], [1.237, 1.96, 2.869]], "Bi": [[2.43, 5.213, 0.447], [10.203, 4.091, 1.263], [10.462, 10.973, 1.861], [1.854, 3.595, 7.515]], "O": [[4.299, 7.512, 5.123], [7.793, 10.039, 8.618], [0.911, 1.971, 8.611], [10.247, 0.061, 5.516], [0.064, 4.496, 5.463], [5.14, 3.845, 9.977], [5.813, 9.82, 4.708], [4.402, 0.883, 5.329], [6.337, 1.79, 7.071], [7.73, 4.458, 10.618], [2.692, 5.111, 9.438], [10.185, 2.445, 6.678], [9.297, 6.011, 5.927], [1.653, 10.737, 6.34], [6.684, 7.889, 7.117], [6.909, 2.885, 1.483], [8.798, 4.376, 7.856], [4.696, 5.944, 11.131], [5.459, 10.813, 2.208], [8.312, 3.479, 4.578], [5.476, 1.164, 9.8], [2.554, 4.736, 3.962], [9.703, 6.373, 10.121], [6.695, 5.609, 1.691], [3.262, 10.11, 3.955], [8.517, 9.198, 5.246], [2.192, 7.79, 3.121], [4.073, 5.506, 7.251], [4.415, 3.8, 1.624], [1.381, 8.202, 9.355], [10.646, 10.923, 8.223], [4.945, 5.346, 3.791], [1.918, 6.315, 5.902], [11.007, 8.499, 6.098], [4.908, 7.962, 2.523], [0.505, 3.479, 11.061], [5.431, 10.289, 7.909], [4.598, 7.648, 9.047], [9.942, 8.79, 9.707], [7.137, 8.269, 1.235], [9.326, 2.073, 2.197], [9.857, 7.448, 1.367], [3.749, 2.496, 7.901], [1.052, 1.232, 1.323], [0.674, 9.413, 1.114], [3.694, 9.109, 0.427], [1.569, 7.241, 0.558], [7.064, 7.055, 4.132], [4.293, 3.667, 5.516], [8.286, 1.175, 9.269], [2.893, 2.306, 10.616], [10.727, 9.137, 3.358], [1.653, 2.019, 5.997], [2.888, 2.09, 3.434], [0.02, 6.577, 4.014], [10.485, 0.718, 10.77], [6.029, 9.66, 10.506], [1.819, 10.918, 10.28], [7.492, 0.589, 3.766], [8.845, 10.029, 0.289], [0.586, 5.56, 1.994], [0.934, 0.511, 3.78], [0.265, 3.376, 3.009], [5.659, 2.247, 3.626], [0.01, 6.299, 7.913], [6.366, 5.528, 8.52], [7.492, 7.45, 9.754]], "Ta": [[6.032, 4.299, 0.569], [4.536, 5.735, 9.167], [1.158, 1.592, 10.544], [6.133, 8.747, 8.757], [0.143, 0.847, 6.801], [9.414, 4.07, 6.036], [2.506, 0.362, 4.887], [4.206, 3.488, 3.489], [7.739, 2.288, 3.144], [1.955, 9.116, 10.866], [8.697, 8.102, 0.093], [6.884, 8.446, 5.32], [0.498, 7.624, 2.355], [3.649, 5.768, 5.44], [5.482, 9.319, 1.13], [9.397, 10.78, 9.614], [11.132, 6.68, 6.06], [6.624, 0.602, 8.487], [8.121, 5.531, 9.185]]}}, "run_times": ["melt and quench on the learned potential PET-MAD-S 1.6 (with VASP's single points, to correct its pressure), 6 runs (98 to 99 atoms): 3,239 to 3,621 s each on 4 vCPUs (Intel Xeon).", "r²SCAN+rVV10 relaxation in VASP, 6 runs (98 to 99 atoms): 414 to 1,096 s each on 16 vCPUs (AMD EPYC, Intel Xeon).", "r²SCAN response to a field in VASP, 4 runs (99 atoms): 1,147 to 2,646 s each on 16 vCPUs (AMD EPYC, Intel Xeon).", "r²SCAN response to a field in VASP (again, by damped steps, as the Born charges had missed their sum rule), 4 runs (99 atoms): 1,669 to 3,709 s each on 16 vCPUs (AMD EPYC, Intel Xeon).", "r²SCAN+rVV10 force constants in VASP, 4 runs (99 atoms): 473 to 746 s each on 16 vCPUs (AMD EPYC, Intel Xeon).", "r²SCAN+rVV10 elastic constants in VASP, 6 runs (98 to 99 atoms): 719 to 1,273 s each on 16 vCPUs (AMD EPYC, Intel Xeon).", "HSE06 levels in VASP, 4 runs (99 atoms): 192 to 308 s each on 16 vCPUs (AMD EPYC, Intel Xeon).", "r²SCAN optical spectrum in VASP, 4 runs (99 atoms): 426 to 848 s each on 16 vCPUs (AMD EPYC, Intel Xeon)."]}